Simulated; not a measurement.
{"property": "formation energy and charge levels of a defect in a 2D semiconductor or insulator", "host": "monolayer WSe₂ (2H) under 4% biaxial tension", "formula": "WSe2", "defect": "C on a site of Se", "symbol": "C_Se", "series": ["Atoms on a site of Se, in monolayer WSe₂ under 4% biaxial tension, with what is put in changing", "C_Se in monolayer WSe₂, with the biaxial strain changing"], "method": "Plane-wave PAW DFT in our DFT code, on a free-standing monolayer that repeats only in its plane, with no symmetry and no vibrations. r²SCAN+rVV10 made 66 rough relaxations in a cell of 48 sites at one k-point, from different sites, remade bonds, random moves and net spins, and from the lowest neutral shapes among 120 relaxations in the learned potential PET-MAD and in another. r²SCAN+rVV10 relaxed the lowest few at each charge in the main cell of 108 sites at Γ, and HSE06, which has no dispersion here, relaxed the lowest few of those, and each charge's shape at the next. r²SCAN+rVV10 also tried HSE06's lowest. rev-vdW-DF2 relaxed only r²SCAN+rVV10's lowest, or failing that HSE06's. Each of these three functionals has its own lattice, which is strained and held. Forces were brought under 0.025 eV/Å. The charges from −2 to +2 were tried. The screened hybrid is a single point on HSE06's structure. It is r²SCAN with a share of exact exchange that follows the sheet's calculated screening, from 6% at short range to 100% at long range. Spin–orbit coupling is only in the values that name it, which are single points with any moment along the normal. Each listed charge's lowest state in the main cell was tested by our DFT code's search for lower electronic states. A charged cell is corrected to a lone defect by our own form of the dielectric-slab correction (after Komsa and others, Phys. Rev. X 4, 031044), with r²SCAN+rVV10's static polarisabilities and the far atoms' potentials.", "lab_check_and_known_error": "This kind missed its lab check for levels, sites and ionisation energies, and passed it for the type of doping. The levels were measured by tunnelling in Mo and W dichalcogenides on substrates, while these sheets are free, and are themselves uncertain by 0.1 to 0.35 eV. With spin–orbit shifts added, HSE06's one-electron levels missed 21 measured depths by 0.30 eV on average (14% of the gap, against a mark of 10%), mostly by being shallower, and ordered 87% of clearly different pairs rightly. Its charge transition levels missed 12 by 0.29 eV (15%), the screened hybrid's by 0.27 (14%), and both ordered only 55% rightly. HSE06 had the measured type of doping in 24 of 26 cases, and the site, shape or spin in 10 of 14, some of them measured on thicker crystals, and two hosts' ionisation energies missed by 3% on average. Before doubtful measurements were set aside those were 25 of 29, 10 of 15 and, for three hosts, 6%. No formation energy was checked against a measurement. In r²SCAN+rVV10, and mostly in Mo and W dichalcogenides, a cell about twice as large moved formation energies and levels by 0.02 eV on average (under 1% of the mean energy or gap), though a shallow carrier's can move by 0.2. In that functional VASP repeated 49 formation energies to 0.02 eV on average (0.7% of their mean size), and 99 levels to under 0.01 eV (0.3% of the gap). In 59 cases from across this kind, a search with three times the starts found an HSE06 state that was over 0.1 eV lower (4% of a typical gap) at 10 of 195 charges, by up to 0.85 eV, though at none in a Mo or W dichalcogenide.", "definitions": "A defect counts as named while its guests stay near their sites and no other atom leaves its own by most of a bond. Other defects of the same atoms, such as swaps, weren't searched in full. Charge transition levels are thermodynamic, between the lowest shapes and spins found at each charge, and include the weakly screened energy of charging a sheet in vacuum. Of the band gaps, only the screened hybrid's and G₀W₀'s have that energy too, so a level just beyond another method's edge (a negative depth) can be inside a free sheet's gap. The screened hybrid's depths can be a few tenths of an eV too large, as its gap is mostly wider than G₀W₀'s and lacks spin–orbit coupling. A substrate or a dielectric would narrow the gap, and make donors and acceptors shallower. A carrier spreads over the cell if its mean weight on the outer half of the atoms is over 60% of that on all. A charge that is only such a carrier isn't counted, and a method that doesn't hold a charge has no value for its levels. A defect that is positive at mid-gap acts as a donor, and one that is negative as an acceptor, while a neutral one may still be a deep trap. There two charges are given where a level lies within 0.1 eV, and a neutral defect's spread carrier counts as given up. The screening length is 2π times the in-plane polarisability. One-electron levels are Kohn–Sham eigenvalues above that method's valence band, aligned by the far atoms with no charge correction. They're among the ten bands on either side of the last filled one, less those that spread over the cell. Without spin or spin–orbit coupling each holds two electrons. HSE06's solid reservoirs have r²SCAN+rVV10's cells, which are scaled to its own minimum unless they hold layers, chains or molecules. In a limit that is rich in one of the host's elements, the monolayer sets the other's, and no further compound is considered. A method in which the monolayer is unstable against its elements has no such limits. Heights count from the bent sheet, and nearest atoms are in Å from the defect's middle, with z along the normal. Moments are Hirshfeld's. A small v is a vacancy.", "notes": ["At the charge +2, r²SCAN+rVV10 didn't hold a further hole at the defect.", "At the charge +1, HSE06 didn't hold a further hole at the defect.", "In HSE06 the level to the charge -2 lies well inside the conduction band, and isn't listed.", "In HSE06 the charge -1 is stable over less than 0.15 eV, which is within the method's error."], "host_values": {"lattice_constants_Å": {"HSE06": [3.419], "r²SCAN+rVV10": [3.431], "rev-vdW-DF2": [3.437]}, "bonds_in_HSE06_Å": {"W–Se": [2.55]}, "band_gap_eV": {"HSE06": 1.49, "screened hybrid": 1.95, "r²SCAN+rVV10": 1.12, "rev-vdW-DF2": 1.09, "r²SCAN+rVV10 with spin–orbit coupling": 0.96}, "valence_band_from_the_vacuum_eV": {"HSE06": -5.59, "screened hybrid": -5.85, "r²SCAN+rVV10": -5.4, "rev-vdW-DF2": -5.42, "r²SCAN+rVV10 with spin–orbit coupling": -5.26}, "static_screening_length_in_r²SCAN+rVV10_Å": 47.7, "formation_energy_eV_per_formula_unit": {"HSE06": -1.8, "r²SCAN+rVV10": -1.48, "rev-vdW-DF2": -1.35}}, "formation_energy_when_neutral_eV": {"from graphite and solid Se (P3_121)": {"HSE06": 3.45, "r²SCAN+rVV10": 3.26, "rev-vdW-DF2": 3.04}, "on the two limits": "They are lower bounds, since a guest's own compounds with the host's elements may form first, which can raise them by several eV.", "W-rich, with C from graphite": {"HSE06": 2.55, "r²SCAN+rVV10": 2.51, "rev-vdW-DF2": 2.37}, "Se-rich, with C from graphite": {"HSE06": 3.45, "r²SCAN+rVV10": 3.26, "rev-vdW-DF2": 3.04}}, "charge_with_the_Fermi_level_at_mid_gap": {"HSE06": "0", "screened hybrid": "0", "r²SCAN+rVV10": "0", "rev-vdW-DF2": "0"}, "charges_stable_within_the_gap": {"HSE06": [0, -1], "screened hybrid": [0, -1]}, "charge_transition_levels": [{"transition": "(0/-1)", "from_the_vacuum_eV": {"HSE06": -4.22, "screened hybrid": -4.28, "r²SCAN+rVV10": -4.27, "rev-vdW-DF2": -4.27, "r²SCAN+rVV10 with spin–orbit coupling": -4.27}, "above_the_valence_band_eV": {"HSE06": 1.37, "screened hybrid": 1.57, "r²SCAN+rVV10": 1.13, "rev-vdW-DF2": 1.15, "r²SCAN+rVV10 with spin–orbit coupling": 0.99}, "below_the_conduction_band_eV": {"HSE06": 0.11, "screened hybrid": 0.39, "r²SCAN+rVV10": -0.01, "rev-vdW-DF2": -0.06, "r²SCAN+rVV10 with spin–orbit coupling": -0.03}}], "agreement_of_the_methods": "HSE06, r²SCAN+rVV10 and rev-vdW-DF2 agree on the sign of the formation energy from the elements, and span 0.41 eV, or 12% of the largest. HSE06, screened hybrid, r²SCAN+rVV10 and rev-vdW-DF2 agree on its charge at mid-gap. From the vacuum, the 4 functionals' (0/-1) levels span 0.06 eV, or 4% of HSE06's gap.", "states": [{"charge": 0, "method": "HSE06", "net_spin_μB": 0, "structure": "One C lies 0.93 Å inwards from a site of Se, with 3 W at 2.05 Å.", "Bader_charges_e": ["C -1.09"], "one_electron_levels_in_the_gap_eV": {"HSE06": [], "r²SCAN+rVV10 with spin–orbit coupling": ["0.84 (×2): empty"]}, "nearest_atoms": ["C 0.00 0.00 0.62", "W 0.00 -1.92 -0.10", "W -1.67 0.96 -0.10", "W 1.67 0.96 -0.10", "Se 0.00 0.00 -1.83", "Se -1.68 2.91 1.56", "Se 3.36 0.00 1.56", "Se 1.68 2.91 1.56", "Se -3.36 0.00 1.56", "Se 1.68 -2.91 1.56", "Se -1.68 -2.91 1.56"]}, {"charge": -1, "method": "HSE06", "net_spin_μB": 1, "structure": "One C lies 0.74 Å inwards from a site of Se, with 3 W at 2.05 Å.", "largest_moments_μB": ["C 0.34", "Se 0.09", "W 0.07", "W 0.07", "W 0.07", "W 0.07", "W 0.07"], "Bader_charges_e": ["C -1.16"], "one_electron_levels_in_the_gap_eV": {"HSE06": ["0.78: up, filled, 46% on W, 35% on Se, 18% on C"], "r²SCAN+rVV10 with spin–orbit coupling": ["0.59: filled"]}, "charge_correction_eV": 0.7, "nearest_atoms": ["C 0.00 0.00 0.82", "W 0.00 -1.83 -0.09", "W -1.59 0.92 -0.09", "W 1.59 0.92 -0.09", "Se 0.00 0.00 -1.90", "Se -1.67 2.89 1.56", "Se -3.34 0.01 1.56", "Se 1.67 -2.90 1.56", "Se 3.34 0.01 1.56", "Se 1.68 2.89 1.56", "Se -1.66 -2.90 1.56"]}], "run_times": ["r²SCAN+rVV10 single point in our DFT code (48 atoms): 34 s on 4 vCPUs (Intel Xeon).", "r²SCAN+rVV10 rough relaxations of the search, up to eight in turn, in our DFT code, 17 runs (48 atoms): 65 to 1,994 s each on 4 vCPUs (AMD EPYC, Intel Xeon).", "relaxations with a learned potential, and not DFT (48 atoms): 6 s on one shared H100.", "relaxations with the learned potential PET-MAD, and not DFT (48 atoms): 71 s on 16 vCPUs (AMD EPYC).", "r²SCAN+rVV10 single point in our DFT code, 5 runs (108 atoms): 51 to 496 s each on 16 vCPUs (AMD EPYC, Intel Xeon, Intel Xeon 6975P-C).", "r²SCAN+rVV10 relaxation in our DFT code, 6 runs (108 atoms): 89 to 672 s each on 16 vCPUs (AMD EPYC, Intel Xeon).", "HSE06 single point in our DFT code (108 atoms): 291 s on 16 vCPUs (AMD EPYC 9755).", "HSE06 relaxation in our DFT code, 6 runs (108 atoms): 14 to 27 s each on one H100.", "HSE06 search for a lower electronic state in our DFT code, 3 runs (108 atoms): 54 to 61 s each on one H100.", "r²SCAN+rVV10 search for a lower electronic state in our DFT code, 3 runs (108 atoms): 895 to 1,159 s each on 16 vCPUs (Intel Xeon).", "screened hybrid single point in our DFT code (108 atoms): 25 s on one H100.", "screened hybrid single point with a search for a lower electronic state in our DFT code, 3 runs (108 atoms): 48 to 119 s each on one H100.", "rev-vdW-DF2 single point in our DFT code (108 atoms): 64 s on 16 vCPUs (Intel Xeon).", "rev-vdW-DF2 relaxation with a search for a lower electronic state in our DFT code, 3 runs (108 atoms): 171 to 330 s each on 16 vCPUs (AMD EPYC, Intel Xeon).", "r²SCAN+rVV10 spin–orbit single point in our DFT code (108 atoms): 15 s on one H100.", "r²SCAN+rVV10 spin–orbit single point with a search for a lower electronic state in our DFT code, 3 runs (108 atoms): 28 to 45 s each on one H100."]}